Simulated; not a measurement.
{"formula": "Ca2YGa6", "space_group": "P6/mmm", "property": "plasma frequency and Fermi velocity", "method": {"name": "r²SCAN", "program": "The DFT code and BoltzTraP2 26.3.1", "known_error": "In our tests on 28 metals, its plasma frequencies missed the measured ones by 13% in the median and were mostly too high, most of all in the magnets Fe and FeSn, at 1.7 and 2.6 times the measured."}, "notes": ["BoltzTraP2 interpolated the bands from 231 irreducible k-points. The sums over the Fermi surface are at 300 K, without spin–orbit coupling. The plasma frequency is Drude's, unscreened. All electrons are taken to have one mean free path λ, which isn't calculated. Correlations that make electrons heavier are left out."], "structure": {"cell": {"a": 7.297, "c": 4.311}, "sites": [["Ca", "2c", "1/3", "2/3", 0], ["Y", "1a", 0, 0, 0], ["Ga", "6k", 0.3314, 0, 0.5]], "relaxed_in": "r²SCAN", "starting_structure": "a calculated one from the Alexandria database"}, "values": {"plasma_frequency_eV": 3.57, "rms_fermi_velocity_1e5_m_per_s": 5.95, "resistivity_times_mean_free_path_1e-16_ohm_m2": 24.7, "lowest_plasma_frequency_eV": 3.56, "highest_plasma_frequency_eV": 3.58, "resistivity_times_mean_free_path_along_best_axis_1e-16_ohm_m2": 21.6, "resistivity_times_mean_free_path_along_worst_axis_1e-16_ohm_m2": 26.6}, "ground_state": {"method": "r²SCAN", "program": "dft", "energy_above_hull_meV_per_atom": 23, "magnetic_order": "none"}, "notes_on_the_results": {"notes": ["The plasma frequency is 3.56 eV in the ab plane and 3.58 along c, with a root mean square of 3.57. On their own k-mesh, these sums have 0.30 states per eV and atom at the Fermi level.", "The resistivity times λ is 26.6 × 10⁻¹⁶ Ω m² in the ab plane and 21.6 along c, with a harmonic mean of 24.7."]}, "run_times": {"this_property": ["r²SCAN single point with band energies, 2 runs (9 atoms, 324 k-points): 17 s (bands at 48 k-points) and 35 s (bands at 96 k-points) on 4 vCPUs.", "r²SCAN single point with band energies, 3 runs (9 atoms, 324 k-points): from 10 s (bands at 231 k-points) to 14 s (bands at 320 k-points) on 16 vCPUs (AMD EPYC), summing to 37 s.", "BoltzTraP2, band interpolation and Boltzmann transport, 3 runs (9 atoms): from 7 s (6 bands, 48 irreducible k-points) to 9 s (6 bands, 231 irreducible k-points) on 4 vCPUs (AMD EPYC), summing to 23 s.", "Together these used 15 vCPU-minutes."]}}